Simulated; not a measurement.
{"material": "amorphous Nb₀.₈Ti₀.₂O₁.₄₆N₀.₆₃ on 4H-SiC", "family": "amorphous insulators on GaN and silicon carbide", "design": {"channel": "4H-SiC", "host": "Nb", "guest": "Ti", "share": 0.2, "nitrogen": 0.3}, "what": "one cell of amorphous Nb₀.₈Ti₀.₂O₁.₄₆N₀.₆₃", "formula": "Nb28Ti7N22O51", "method": "Quenched from the melt with the learned potential PET-MAD, which also gave the vibrations, and relaxed with its cell in r²SCAN (our DFT code). The gap with vibrations is from one snapshot, so its difference from the gap at rest is noisy. A gap is at Γ. It passes over one filled level for every 20 anions, and up to as many empty ones that are spread over fewer than ten atoms. The optical permittivity is from r²SCAN in VASP.", "check_against_measurements": {"summary": "Barriers for holes were compared with 18 photoemission values from three groups, mostly of simple oxides on GaN. A change of insulator within one group's values was 0.63 eV off, against 1.03 eV for predicting no change, but among the metal oxides alone it was hardly better than predicting no change. Barriers for electrons failed the same check (1.6 eV off, no better than no change), and oxynitrides, the interface's own dipole and the other properties are unchecked.", "properties": {"barrier for holes": {"bar": "missed, with an error in a change of 0.63 eV, where 0.5 was allowed and predicting no change gives 1.03", "least_change_taken_as_resolved": "0.65 eV"}}, "failed": {"barrier for electrons": "an error in a change of 1.63 eV, against a bar of 0.50 and 1.60 for predicting no change"}}, "known_limit": "Against 12 measured cases on GaN and SiC, ten of this method's conduction edges were within about 0.8 eV, as often high as low. MgO's was about 3 eV too low, and that of an oxide of Al and Ti 1.5 eV too high. So a change in the barrier for electrons between insulators was no better than predicting none.", "caveats": ["By our own rule, a cell is partly crystallised if its cations' strongest Bragg peak is over half a perfect crystal's. Glassy ones have 0.15 to 0.4 of it, and some lie between.", "The hybrid's gaps of these glasses can miss those of real films by about 2 eV either way. Silica's is 9.9 eV against a measured 8.9 (Afanas'ev and Stesmans, 2000), and MgO's barriers on GaN are 2.3 eV for holes and 0.1 for electrons, against a measured 1.2 and 2.8 (Supardan and colleagues, 2019)."], "quench_ps": 14.1, "partly_crystallised": false, "gap_ev": {"r2scan": 2.6, "hse06": 3.407, "dielectric_dependent_pbe0": 3.588, "dielectric_dependent_pbe0_with_vibrations": 3.356}, "cations": {"Nb": {"anions_around": 5.536, "median_bond_angstrom": 1.99}, "Ti": {"anions_around": 5.429, "median_bond_angstrom": 1.959}}, "largest_force_left_ev_angstrom": 0.044, "structure_from_learned_potential": {"lattice_angstrom": [[11.768, 0.0, 0.0], [0.0, 11.768, 0.0], [0.0, 0.0, 11.768]], "sites_fractional": [["Ti", 0.0786, 0.0777, 0.3775], ["O", 0.395, 0.6333, 0.0771], ["N", 0.5325, 0.6539, 0.8899], ["Nb", 0.9008, 0.4723, 0.3649], ["Nb", 0.2738, 0.7229, 0.0913], ["Ti", 0.051, 0.6451, 0.5494], ["O", 0.2257, 0.2708, 0.0299], ["Nb", 0.8838, 0.0488, 0.6149], ["Nb", 0.563, 0.0953, 0.6544], ["O", 0.019, 0.38, 0.0814], ["Nb", 0.9416, 0.3354, 0.7373], ["N", 0.5149, 0.2398, 0.6925], ["O", 0.3318, 0.3352, 0.2572], ["Nb", 0.5249, 0.7996, 0.8335], ["Nb", 0.1433, 0.581, 0.2802], ["Nb", 0.0826, 0.5111, 0.9563], ["O", 0.7565, 0.0471, 0.9595], ["O", 0.3896, 0.4526, 0.7283], ["Nb", 0.5208, 0.5239, 0.0015], ["O", 0.0757, 0.7935, 0.5306], ["O", 0.8837, 0.6625, 0.1151], ["N", 0.0598, 0.3964, 0.6533], ["O", 0.8024, 0.4383, 0.7401], ["Nb", 0.2412, 0.8783, 0.3107], ["O", 0.264, 0.3717, 0.5345], ["O", 0.544, 0.2628, 0.1515], ["Nb", 0.1881, 0.2068, 0.8941], ["N", 0.188, 0.732, 0.2482], ["O", 0.8818, 0.3308, 0.2857], ["N", 0.2033, 0.5998, 0.6112], ["N", 0.7031, 0.4992, 0.0052], ["O", 0.8958, 0.0414, 0.8069], ["O", 0.4555, 0.574, 0.5517], ["O", 0.1609, 0.5633, 0.1098], ["Nb", 0.3852, 0.2785, 0.1182], ["O", 0.9432, 0.6199, 0.6584], ["O", 0.3989, 0.8831, 0.912], ["N", 0.5935, 0.0253, 0.1196], ["O", 0.7796, 0.9698, 0.5024], ["Nb", 0.7624, 0.93, 0.8216], ["O", 0.7164, 0.0624, 0.6966], ["O", 0.5395, 0.8987, 0.2919], ["N", 0.1907, 0.5178, 0.8379], ["O", 0.3743, 0.1192, 0.1202], ["Nb", 0.7987, 0.5553, 0.6174], ["O", 0.0023, 0.1238, 0.0347], ["N", 0.3956, 0.7043, 0.7316], ["O", 0.3581, 0.006, 0.3254], ["N", 0.338, 0.7967, 0.4399], ["Nb", 0.4775, 0.9035, 0.4347], ["O", 0.5686, 0.5518, 0.1619], ["N", 0.2712, 0.542, 0.3702], ["Nb", 0.2449, 0.675, 0.7784], ["O", 0.4976, 0.9954, 0.7573], ["O", 0.045, 0.0117, 0.6596], ["Ti", 0.2097, 0.4289, 0.6805], ["N", 0.4227, 0.3916, 0.9961], ["O", 0.8497, 0.8867, 0.6808], ["O", 0.855, 0.822, 0.903], ["O", 0.8197, 0.2634, 0.853], ["N", 0.803, 0.2368, 0.0737], ["N", 0.0161, 0.5967, 0.3942], ["Nb", 0.2262, 0.3503, 0.3834], ["N", 0.3292, 0.8698, 0.1578], ["N", 0.6017, 0.2553, 0.9227], ["O", 0.3786, 0.1594, 0.8784], ["O", 0.6489, 0.5884, 0.6614], ["O", 0.6769, 0.7554, 0.1293], ["Nb", 0.6491, 0.1814, 0.0543], ["Nb", 0.9454, 0.7705, 0.022], ["Nb", 0.3279, 0.6364, 0.497], ["Ti", 0.4349, 0.9867, 0.1897], ["N", 0.6371, 0.8751, 0.9299], ["O", 0.0758, 0.8644, 0.0567], ["Nb", 0.1536, 0.917, 0.6122], ["Ti", 0.7071, 0.3856, 0.8854], ["N", 0.0944, 0.9495, 0.2752], ["Nb", 0.0055, 0.9899, 0.1404], ["O", 0.0362, 0.2273, 0.8393], ["Nb", 0.3421, 0.0082, 0.8336], ["O", 0.1619, 0.8035, 0.7343], ["N", 0.5776, 0.8169, 0.5168], ["O", 0.5086, 0.0524, 0.511], ["Nb", 0.6956, 0.9094, 0.0793], ["O", 0.2572, 0.2978, 0.7805], ["O", 0.963, 0.0755, 0.4733], ["Nb", 0.72, 0.5959, 0.1399], ["O", 0.1856, 0.9799, 0.4649], ["N", 0.8309, 0.4486, 0.5014], ["O", 0.0218, 0.6585, 0.9352], ["O", 0.1946, 0.045, 0.8946], ["O", 0.0893, 0.4064, 0.3229], ["O", 0.9737, 0.4365, 0.8754], ["O", 0.2373, 0.7289, 0.9377], ["Ti", 0.8854, 0.1452, 0.9212], ["O", 0.8913, 0.2076, 0.6423], ["O", 0.9972, 0.1359, 0.2443], ["O", 0.7851, 0.5409, 0.2771], ["Nb", 0.4533, 0.3217, 0.8178], ["Nb", 0.7291, 0.8304, 0.5647], ["Nb", 0.9408, 0.2665, 0.1517], ["N", 0.8675, 0.9139, 0.1242], ["N", 0.5709, 0.4493, 0.8298], ["O", 0.2881, 0.9851, 0.6849], ["O", 0.177, 0.2005, 0.3883], ["O", 0.6578, 0.8262, 0.7259], ["O", 0.7944, 0.6969, 0.515], ["Ti", 0.5022, 0.5665, 0.721]]}, "structure_after_r2scan": {"lattice_angstrom": [[12.158, -0.414, 0.159], [-0.414, 11.23, -0.215], [0.159, -0.215, 11.65]], "sites_fractional": [["Ti", 0.0756, 0.0865, 0.3795], ["O", 0.3798, 0.6328, 0.0651], ["N", 0.4929, 0.6509, 0.866], ["Nb", 0.8566, 0.5279, 0.3736], ["Nb", 0.2634, 0.7172, 0.0982], ["Ti", 0.0697, 0.5874, 0.5666], ["O", 0.2515, 0.2656, 0.059], ["Nb", 0.8793, 0.0315, 0.6143], ["Nb", 0.572, 0.0749, 0.6509], ["O", 0.0585, 0.3601, 0.0323], ["Nb", 0.9526, 0.3363, 0.7374], ["N", 0.5343, 0.2288, 0.6812], ["O", 0.3702, 0.3359, 0.2792], ["Nb", 0.5071, 0.8171, 0.8239], ["Nb", 0.138, 0.561, 0.3002], ["Nb", 0.0885, 0.535, 0.9556], ["O", 0.7558, 0.0532, 0.9601], ["O", 0.3975, 0.4334, 0.7395], ["Nb", 0.5188, 0.5387, 0.99], ["O", 0.1064, 0.7534, 0.5464], ["O", 0.868, 0.6681, 0.1522], ["N", 0.068, 0.4112, 0.642], ["O", 0.8046, 0.4282, 0.7337], ["Nb", 0.2395, 0.8886, 0.3098], ["O", 0.2803, 0.365, 0.5494], ["O", 0.5657, 0.2877, 0.1532], ["Nb", 0.1568, 0.227, 0.9383], ["N", 0.1964, 0.7288, 0.2662], ["O", 0.9213, 0.4212, 0.2486], ["N", 0.223, 0.5941, 0.6366], ["N", 0.6963, 0.5106, 0.0051], ["O", 0.8884, 0.0298, 0.8039], ["O", 0.4659, 0.548, 0.547], ["O", 0.1441, 0.5693, 0.1167], ["Nb", 0.4045, 0.2849, 0.1248], ["O", 0.9431, 0.6148, 0.652], ["O", 0.3604, 0.8647, 0.884], ["N", 0.6087, 0.0432, 0.132], ["O", 0.7665, 0.9427, 0.5138], ["Nb", 0.7508, 0.92, 0.816], ["O", 0.7168, 0.0579, 0.7063], ["O", 0.5271, 0.872, 0.2622], ["N", 0.199, 0.5268, 0.8404], ["O", 0.4038, 0.1215, 0.1108], ["Nb", 0.8018, 0.544, 0.6205], ["O", 0.0137, 0.1338, 0.0273], ["N", 0.4028, 0.7109, 0.6921], ["O", 0.3783, 0.0092, 0.3302], ["N", 0.3444, 0.7995, 0.4459], ["Nb", 0.4879, 0.8832, 0.416], ["O", 0.5478, 0.5774, 0.1527], ["N", 0.2516, 0.5443, 0.4066], ["Nb", 0.2629, 0.6895, 0.7891], ["O", 0.4723, 0.9837, 0.7425], ["O", 0.0245, 0.973, 0.6512], ["Ti", 0.2182, 0.4202, 0.6905], ["N", 0.4371, 0.3901, 0.9922], ["O", 0.8283, 0.8514, 0.6873], ["O", 0.8186, 0.8212, 0.9285], ["O", 0.8236, 0.27, 0.8617], ["N", 0.8243, 0.2458, 0.0921], ["N", 0.0168, 0.576, 0.4093], ["Nb", 0.2548, 0.3601, 0.3897], ["N", 0.3189, 0.8806, 0.1504], ["N", 0.6149, 0.2592, 0.9227], ["O", 0.3956, 0.1578, 0.8663], ["O", 0.6681, 0.6191, 0.6519], ["O", 0.6809, 0.768, 0.1247], ["Nb", 0.6645, 0.1994, 0.064], ["Nb", 0.9179, 0.7715, 0.0384], ["Nb", 0.3531, 0.65, 0.5337], ["Ti", 0.4412, 0.9854, 0.1894], ["N", 0.6144, 0.881, 0.9277], ["O", 0.0537, 0.8667, 0.0563], ["Nb", 0.1484, 0.9043, 0.6067], ["Ti", 0.71, 0.3954, 0.879], ["N", 0.1098, 0.9721, 0.2599], ["Nb", 0.006, 0.0056, 0.139], ["O", 0.0194, 0.2214, 0.8292], ["Nb", 0.317, 0.0157, 0.8258], ["O", 0.1815, 0.8132, 0.7481], ["N", 0.5791, 0.7731, 0.48], ["O", 0.5367, 0.0303, 0.4995], ["Nb", 0.7006, 0.925, 0.0757], ["O", 0.2214, 0.2969, 0.8123], ["O", 0.9553, 0.0525, 0.4694], ["Nb", 0.7014, 0.6, 0.1476], ["O", 0.1741, 0.9754, 0.4603], ["N", 0.815, 0.4343, 0.4933], ["O", 0.9881, 0.6599, 0.9465], ["O", 0.1908, 0.0636, 0.9122], ["O", 0.1429, 0.3887, 0.2766], ["O", 0.9803, 0.4512, 0.8608], ["O", 0.198, 0.7141, 0.9533], ["Ti", 0.8893, 0.1522, 0.9187], ["O", 0.8931, 0.1979, 0.6383], ["O", 0.9958, 0.1606, 0.251], ["O", 0.7255, 0.5258, 0.285], ["Nb", 0.4807, 0.3087, 0.816], ["Nb", 0.7112, 0.787, 0.5546], ["Nb", 0.9619, 0.2942, 0.1563], ["N", 0.8631, 0.9356, 0.1361], ["N", 0.5881, 0.4574, 0.8148], ["O", 0.2661, 0.0175, 0.6789], ["O", 0.1732, 0.2112, 0.4067], ["O", 0.6282, 0.8405, 0.7083], ["O", 0.8058, 0.6696, 0.4781], ["Ti", 0.503, 0.559, 0.7085]]}, "run_times": ["r²SCAN and HSE06 on the channel's crystal in our DFT code (8 atoms): 8 s on 16 vCPUs (Intel Xeon).", "melt, quench and vibrations of the glass with PET-MAD, 6 runs (108 atoms): 1,776 to 2,561 s each on 4 vCPUs (AMD EPYC).", "r²SCAN relaxation of the glass in our DFT code, 6 runs (108 atoms): 323 to 828 s each on 16 vCPUs (AMD EPYC, Intel Xeon).", "levels of the glass in our DFT code, once with HSE06 and twice with dielectric-dependent PBE0, 6 runs (108 atoms): 429 to 941 s each on 16 vCPUs (AMD EPYC, Intel Xeon).", "melt and quench of the insulator on the channel with PET-MAD, 10 runs (271 atoms): 695 to 1,587 s each on 16 vCPUs (AMD EPYC, Intel Xeon).", "r²SCAN relaxation of the stack in our DFT code, 10 runs (367 atoms): 182 to 690 s each on 16 vCPUs (AMD EPYC, Intel Xeon)."]}